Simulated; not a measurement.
{"formula": "BaCuInF7", "space_group": "C2/c", "property": "phonon spectrum", "method": {"name": "harmonic phonons by finite displacements in r²SCAN", "program": "The DFT code for the forces and phonopy 4.13 for the interpolation, with our own scripts for the force constants and sums", "known_error": "In our tests of r²SCAN on magnetic insulators, mostly with a U, the highest optical frequency at Γ, without any longitudinal shift, was typically 1% from the measured one and at worst 35% (17 crystals), and the entropy, which lacks the spins' part, up to 22% too low (4)."}, "notes": ["The force constants are from frozen waves at 6 distinct wavevectors, on a superlattice that is at least 13 Å across.", "The LO–TO splitting is from Born charges and ε∞ found by perturbation theory with PBEsol+U, on the crystal as relaxed in PBEsol+U, with a U of 7 eV on Cu, so the longitudinal modes and the highest frequency are less sure than the rest.", "The optical frequencies at Γ are without the shift of the longitudinal modes.", "The sums over the modes are given whether or not the crystal survives to each temperature, and leave out anharmonicity, thermal expansion and the spins' part.", "An instability between the calculated wavevectors could be missed, as could a weak one to a uniform strain.", "The Debye temperature is that of a Debye spectrum with the same mean frequency, and can lie far from the usual one, which rests on the sound waves.", "The dispersion's lines are in the reciprocal axes of the conventional cell, and run from Γ up to the wave that doubles the primitive cell. A point with * is interpolated, which is least sure for the lowest branches, and can make a real mode imaginary. At ζ = 0 the longitudinal modes have their shift for that direction.", "Wavevectors q are in the reciprocal axes of the conventional cell. After ≡ comes the shortest equivalent one.", "The remaining notes are on the crystal's structure and ground state.", "r²SCAN can choose the wrong magnetic order, or give one to a crystal that really has none."], "caution": "The crystal's structure or ground state is in some doubt; see the notes after the results.", "structure": {"cell": {"a": 9.583, "b": 9.581, "c": 7.747, "beta": 126.76}, "sites": [["Ba", "4e", 0, 0.3882, 0.25], ["Cu", "4c", 0.25, 0.25, 0], ["In", "4a", 0, 0, 0], ["F", "4e", 0, 0.9019, 0.25], ["F", "8f", 0.116, 0.3848, 0.0101], ["F", "8f", 0.1428, 0.1532, 0.4962], ["F", "8f", 0.2255, 0.1233, 0.1797]], "relaxed_in": "r²SCAN", "starting_structure": "a calculated one from the Materials Project"}, "values": {"has_imaginary_modes": false, "highest_frequency_cm-1": 565, "optical_frequencies_at_gamma_cm-1": [62, 71, 73, 74, 78, 83, 88, 96, 108, 112, 112, 117, 118, 121, 122, 129, 131, 136, 137, 140, 140, 153, 161, 167, 191, 195, 203, 219, 222, 226, 230, 246, 254, 254, 274, 275, 277, 299, 301, 308, 317, 354, 373, 374, 386, 416, 418, 429, 445, 484, 491, 504, 507, 508, 515, 518, 520], "highest_longitudinal_frequency_at_gamma_cm-1": 564, "frequencies_at_zone_boundary_cm-1": {"q = (0, 0, 1/2)": [40, 40, 61, 61, 67, 67, 70, 70, 82, 82, 102, 102, 107, 107, 115, 115, 120, 120, 133, 133, 136, 136, 145, 145, 165, 165, 196, 196, 214, 214, 216, 216, 239, 239, 242, 242, 274, 274, 277, 277, 296, 296, 310, 310, 367, 367, 395, 395, 429, 429, 434, 434, 488, 488, 505, 505, 515, 515, 520, 520], "q = (1, 0, 0) ≡ (0, 1, 0)": [42, 54, 56, 66, 69, 77, 78, 86, 87, 88, 94, 104, 108, 112, 119, 120, 128, 129, 132, 138, 139, 139, 144, 154, 158, 170, 188, 190, 198, 201, 208, 220, 222, 249, 251, 262, 268, 271, 275, 281, 285, 292, 310, 318, 352, 367, 383, 384, 396, 399, 407, 441, 486, 498, 499, 514, 529, 532, 547, 554], "q = (1/2, 1/2, 0)": [44, 49, 55, 61, 66, 68, 73, 86, 88, 93, 95, 105, 105, 111, 111, 114, 125, 126, 130, 134, 138, 142, 147, 151, 158, 175, 187, 192, 195, 208, 216, 219, 221, 235, 253, 259, 264, 270, 270, 282, 297, 303, 310, 314, 351, 364, 384, 397, 404, 420, 423, 445, 482, 495, 499, 506, 517, 520, 528, 561], "q = (1/2, 1/2, 1/2)": [49, 50, 57, 61, 72, 74, 76, 82, 88, 92, 98, 99, 101, 106, 108, 115, 121, 124, 128, 133, 143, 146, 149, 159, 168, 168, 185, 188, 199, 206, 217, 218, 223, 230, 246, 253, 268, 274, 281, 287, 294, 297, 304, 323, 355, 359, 380, 397, 406, 422, 426, 433, 484, 496, 505, 511, 516, 520, 528, 560], "q = (1, 0, 1/2)": [54, 54, 65, 65, 77, 77, 78, 78, 90, 90, 98, 98, 112, 112, 115, 115, 125, 125, 129, 129, 137, 137, 156, 156, 174, 174, 186, 186, 199, 199, 205, 205, 238, 238, 250, 250, 274, 274, 280, 280, 295, 295, 305, 305, 361, 361, 385, 385, 396, 396, 422, 422, 490, 490, 512, 512, 530, 530, 550, 550]}, "dispersion_cm-1": {"(ζ, 0, 0)": {"ζ = 0": [0, 0, 0, 63, 71, 73, 74, 83, 88, 88, 96, 108, 112, 113, 118, 118, 121, 122, 129, 136, 137, 137, 140, 140, 156, 167, 176, 191, 203, 212, 219, 226, 230, 237, 246, 253, 273, 274, 275, 281, 299, 301, 308, 317, 354, 374, 375, 386, 418, 427, 429, 454, 484, 491, 506, 507, 508, 518, 520, 545], "ζ = 1/2*": [34, 46, 50, 59, 71, 77, 82, 84, 89, 92, 93, 102, 104, 108, 110, 115, 119, 127, 131, 137, 139, 140, 148, 152, 159, 169, 187, 194, 199, 205, 213, 218, 226, 241, 252, 255, 269, 274, 277, 281, 291, 299, 308, 315, 361, 363, 382, 387, 404, 417, 418, 445, 488, 489, 501, 511, 521, 525, 531, 550], "ζ = 1": [42, 54, 56, 66, 69, 77, 78, 86, 87, 88, 94, 104, 108, 112, 119, 120, 128, 129, 132, 138, 139, 139, 144, 154, 158, 170, 188, 190, 198, 201, 208, 220, 222, 249, 251, 262, 268, 271, 275, 281, 285, 292, 310, 318, 352, 367, 383, 384, 396, 399, 407, 441, 486, 498, 499, 514, 529, 532, 547, 554]}, "(0, ζ, 0)": {"ζ = 0": [0, 0, 0, 62, 71, 73, 78, 81, 84, 88, 96, 108, 112, 115, 117, 121, 122, 124, 131, 136, 137, 140, 140, 142, 153, 161, 173, 191, 195, 203, 220, 223, 230, 240, 246, 254, 263, 274, 275, 277, 301, 308, 314, 317, 354, 373, 374, 391, 416, 418, 445, 446, 484, 491, 504, 508, 511, 515, 520, 562], "ζ = 1/2*": [36, 41, 45, 59, 68, 78, 79, 83, 89, 92, 95, 103, 107, 114, 118, 119, 122, 127, 129, 133, 141, 143, 143, 153, 154, 159, 182, 189, 195, 209, 211, 224, 233, 233, 251, 254, 263, 270, 275, 279, 300, 302, 312, 315, 345, 376, 383, 388, 402, 407, 430, 443, 484, 494, 502, 511, 521, 527, 527, 561], "ζ = 1": [42, 54, 56, 66, 69, 77, 78, 86, 87, 88, 94, 104, 108, 112, 119, 120, 128, 129, 132, 138, 139, 139, 144, 154, 158, 170, 188, 190, 198, 201, 208, 220, 222, 249, 251, 262, 268, 271, 275, 281, 285, 292, 310, 318, 352, 367, 383, 384, 396, 399, 407, 441, 486, 498, 499, 514, 529, 532, 547, 554]}, "(0, 0, ζ)": {"ζ = 0": [0, 0, 0, 62, 71, 73, 74, 82, 83, 89, 96, 108, 112, 114, 117, 118, 121, 122, 129, 136, 137, 140, 140, 152, 153, 167, 179, 191, 203, 219, 221, 226, 230, 238, 246, 253, 255, 274, 275, 282, 299, 301, 308, 317, 354, 374, 386, 403, 418, 429, 432, 453, 484, 491, 504, 507, 508, 515, 518, 520], "ζ = 1/4*": [26, 27, 41, 60, 61, 70, 75, 82, 83, 91, 98, 104, 111, 111, 112, 116, 119, 123, 129, 136, 136, 138, 142, 150, 160, 166, 185, 197, 204, 217, 217, 226, 230, 237, 247, 249, 260, 275, 275, 285, 291, 304, 306, 315, 358, 372, 389, 401, 421, 429, 431, 447, 485, 490, 504, 506, 511, 517, 517, 521], "ζ = 1/2": [40, 40, 61, 61, 67, 67, 70, 70, 82, 82, 102, 102, 107, 107, 115, 115, 120, 120, 133, 133, 136, 136, 145, 145, 165, 165, 196, 196, 214, 214, 216, 216, 239, 239, 242, 242, 274, 274, 277, 277, 296, 296, 310, 310, 367, 367, 395, 395, 429, 429, 434, 434, 488, 488, 505, 505, 515, 515, 520, 520]}}, "density_of_states": {"bin_width_cm-1": 40, "percent_of_modes": [1, 11, 15, 14, 7, 9, 8, 8, 2, 6, 5, 1, 8, 5, 0]}, "mean_frequency_cm-1": 242, "mean_frequency_by_element_cm-1": {"Ba": 95, "Cu": 212, "In": 177, "F": 277}, "debye_temperature_of_the_mean_frequency_K": 465, "widest_gap_cm-1": 22, "branch_groups": [{"branches": 44, "range_cm-1": [0, 323], "kinetic_energy_percent": {"F": 64, "Ba": 14, "In": 12, "Cu": 11}}, {"branches": 8, "range_cm-1": [345, 461], "kinetic_energy_percent": {"F": 87}}, {"branches": 8, "range_cm-1": [482, 565], "kinetic_energy_percent": {"F": 85}}], "zero_point_energy_meV_per_atom": 45.1, "vibrational_free_energy_meV_per_atom": {"50 K": 45, "100 K": 41, "200 K": 26, "298 K": 1, "600 K": -115, "1000 K": -327}, "vibrational_entropy_J_per_K_mol_atoms": {"50 K": 3.1, "100 K": 9.3, "200 K": 20.1, "298 K": 28.3, "600 K": 44.4, "1000 K": 56.8}, "isochoric_heat_capacity_J_per_K_mol_atoms": {"50 K": 5.8, "100 K": 12.2, "200 K": 18.9, "298 K": 21.7, "600 K": 24.0, "1000 K": 24.6}, "isochoric_specific_heat_at_298_K_J_per_g_K": 0.483, "mean_on_site_force_constant_N_per_m": {"Ba": 92, "Cu": 254, "In": 346, "F": 109}, "rms_displacement_along_one_axis_at_298_K_Å": {"Ba": 0.106, "Cu": 0.1, "In": 0.093, "F": 0.13}, "rms_displacement_along_one_axis_at_0_K_Å": {"Ba": 0.04, "Cu": 0.045, "In": 0.037, "F": 0.068}, "rms_displacement_by_axis_at_298_K_Å": {"Ba": {"a": 0.1, "b": 0.101, "c": 0.107}, "Cu": {"a": 0.089, "b": 0.089, "c": 0.103}, "In": {"a": 0.081, "b": 0.084, "c": 0.094}, "F": {"a": 0.126, "b": 0.126, "c": 0.127}}}, "ground_state": {"method": "r²SCAN", "program": "dft", "energy_above_hull_meV_per_atom": 9, "magnetic_order": "antiferromagnetic", "kind_of_order_is_decided_in_this_method": false}, "notes_on_the_results": {"notes": ["The zone's boundary is listed only where a wave doubles the cell. The softest mode there has 54% of its kinetic energy on Ba, 25% on F and 14% on In. Ba moves furthest.", "The forces are those of its calculated antiferromagnetic order at 0 K.", "The remaining notes are on the crystal's structure and ground state.", "The magnetic order is undecided, since the lowest states are too close to rank with confidence.", "The gap depends on the order: in r²SCAN and on the same k-points, another state, with a net moment of 1.0 μB per formula unit, has a gap that is 0.13 eV narrower.", "Without a U, the gap in r²SCAN of a compound with moments on an open d shell can be several times too narrow."]}, "run_times": {"this_property": ["r²SCAN single point, 152 runs (spin-polarised): from 30 s (40 atoms, 48 k-points) to 93 s (80 atoms, 24 k-points) on 16 vCPUs (AMD EPYC), summing to 2.6 h.", "PBEsol+U single point, 2 runs (40 atoms, 16 k-points, spin-polarised): 19 to 39 s each on 4 vCPUs.", "PBEsol+U single point (40 atoms, 72 k-points, spin-polarised): 35 s on 16 vCPUs (AMD EPYC).", "PBEsol+U search for the lowest filling of the orbitals (40 atoms, 6 k-points, spin-polarised, light settings): 55 s on 4 vCPUs (AMD EPYC).", "PBEsol+U relaxation (40 atoms, 16 k-points, spin-polarised, 5 steps): 29 s on 16 vCPUs (AMD EPYC).", "PBEsol+U single point with band energies, 2 runs (40 atoms, 72 k-points, spin-polarised): 41 s (bands at 22 k-points) and 93 s (bands at 64 k-points) on 16 vCPUs (AMD EPYC).", "PBEsol+U DFPT permittivity and Born charges with their ground state (40 atoms, 16 k-points, further k-points of its own for the field's response, spin-polarised): 61 s on 16 vCPUs (AMD EPYC).", "phonopy, phonon spectrum and thermal properties from given force constants (20 atoms): 8 s on 4 vCPUs (AMD EPYC).", "phonopy, phonon density of states from given force constants (20 atoms): 5 s on 4 vCPUs (AMD EPYC).", "phonopy, phonon dispersion from given force constants (20 atoms): 2 s on 4 vCPUs (AMD EPYC).", "Together these used 43 vCPU-hours."]}}